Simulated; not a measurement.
{"formula": "C2H7GdO8S", "space_group": "P-1", "property": "surface energy and band edges", "of": {"face": "(0 1 -1)", "termination": "H (out of HO), with H (out of GdC2H2O2) at 0.27 Å, O at 0.65 Å, O at 1.98 Å, H at 2.19 Å, H at 2.67 Å, H at 2.77 Å, GdC2HO2 (out of GdC2H2O2) at 2.96 Å, O (out of HO) at 3.31 Å and O at 3.58 Å beneath it as cut"}, "method": {"name": "r²SCAN+rVV10 on a slab, with HSE06 for the band edges that are marked so", "program": "dft", "known_error": "Magnets with a gap are untested, and on ten faces of other crystals ionisation energies were on average 0.8 eV too low in r²SCAN and 0.4 eV off in HSE06, and up to 1.7 and 1.1 too low."}, "notes": ["The slab was started in the crystal's magnetic order, and no other was tried at the face.", "The band edges are the crystal's own, and leave out the face's states in the gap.", "Layers, chains or molecules can stay where the learned potential left them, with forces under the limit, so the outer atoms' moves are unsure.", "The moments are sizes, for each element's outermost atoms, however deep those lie. Each is within a sphere whose radius is about 0.4 of its atom's shortest bond, so a change in that bond at the face changes the value by that alone.", "The cut isn't flat, but goes round some atoms.", "The cut breaks 3.5 Gd–O (2.53 Å) bonds per nm², besides 10.5 H···O (1.72 to 1.94 Å) hydrogen bonds, for the two new faces together.", "The slab's atoms weren't shaken in DFT, so any distortion that orders the orbitals at the face may have been missed. In our tests with a U on six faces whose ions have a choice of orbitals, shaking lowered two surface energies, by 12 and 23%.", "The slab is bare and stoichiometric. A learned potential (PET-OMat, with Tb for Gd) chose its cut and starting positions, from which r²SCAN+rVV10 relaxed it, with its middle held. A reconstruction may have been missed.", "The remaining notes are on the crystal's structure and ground state.", "The gap in r²SCAN+rVV10 is typically 20 to 30% too narrow, by our tests.", "r²SCAN+rVV10 can choose the wrong magnetic order, or give one to a crystal that really has none."], "caution": "The crystal's structure or ground state is in some doubt; see the notes after the results.", "values": {"surface_energy_J_per_m2": 0.46, "ionisation_energy_eV": 6.52, "electron_affinity_eV": 1.77, "ionisation_energy_hse06_eV": 7.38, "electron_affinity_hse06_eV": 0.61, "gap_at_face_eV": 4.63, "filled_surface_states_above_valence_top_eV": 0.12, "tensile_surface_stress_averaged_over_directions_N_per_m": 0.3, "outer_atoms_move_out_from_slab_middle_A": {"H": -0.38}, "moment_within_spheres_of_topmost_atoms_μB": {"Gd": 6.86}, "their_moment_within_spheres_in_the_crystal_μB": {"Gd": 6.89}}, "structure": {"cell": {"a": 6.693, "b": 6.812, "c": 8.557, "alpha": 111.68, "beta": 89.84, "gamma": 107.18}, "sites": [["Gd", "2i", 0.1185, 0.3524, 0.1323], ["H", "2i", 0.0724, 0.9794, 0.7109], ["H", "2i", 0.1155, 0.2038, 0.4268], ["H", "2i", 0.1759, 0.6812, 0.5069], ["H", "2i", 0.4036, 0.6842, 0.4486], ["H", "2i", 0.485, 0.1864, 0.2804], ["H", "2i", 0.4139, 1.0285, 0.8381], ["H", "2i", 0.4531, 0.9486, 0.3354], ["C", "2i", 0.2614, 0.8852, 0.1147], ["C", "2i", 0.4574, 0.0085, 0.2336], ["O", "2i", 0.0032, 0.1811, 0.3411], ["O", "2i", 0.1624, 0.5278, 0.7368], ["O", "2i", 0.1722, 0.6804, 0.0809], ["O", "2i", 0.1811, 0.9801, 0.0401], ["O", "2i", 0.21, 0.2594, 0.8457], ["O", "2i", 0.2524, 0.6254, 0.4119], ["O", "2i", 0.3166, 0.2498, 0.5743], ["O", "2i", 0.4885, 0.4487, 0.1681], ["S", "2i", 0.3005, 0.3986, 0.7473]], "relaxed_in": "r²SCAN+rVV10", "starting_structure": "a measured one from the Crystallography Open Database", "slab": {"atoms": 114, "thickness_A": 18.1, "surface_cell": {"a": 6.69, "b": 8.75, "gamma": 76.9}}}, "ground_state": {"method": "r²SCAN+rVV10", "program": "dft", "energy_above_hull_meV_per_atom": 31, "magnetic_order": "ferromagnetic", "kind_of_order_is_decided_in_this_method": false}, "notes_on_the_results": {"notes": ["Another cut of this face gives 0.44 J/m².", "The remaining notes are on the crystal's structure and ground state.", "The magnetic order is undecided, since the lowest states are too close to rank with confidence."]}, "run_times": {"this_property": ["The learned potential PET-OMat, first guess at the structure, which DFT may not use (38 atoms): 14 s on 4 vCPUs (AMD EPYC).", "The learned potential PET-OMat, screening and relaxations of candidate slabs, 4 runs: from 2.7 min (at most 96 atoms, 1 face) to 17 min (at most 200 atoms, 9 faces) on 16 vCPUs (AMD EPYC), summing to 30 min.", "r²SCAN+rVV10 relaxation in a fixed cell, 8 runs (spin-polarised, cell with vacuum): from 59 s (76 atoms, 6 k-points, 9 steps) to 2.8 min (76 atoms, 6 k-points, 20 steps) on 16 vCPUs (AMD EPYC), summing to 14 min.", "r²SCAN+rVV10 single point, 15 runs (spin-polarised): from 16 s (38 atoms, 36 k-points) to 65 s (114 atoms, 9 k-points, cell with vacuum) on 16 vCPUs, summing to 9.4 min.", "r²SCAN+rVV10 single point with band energies, 6 runs (spin-polarised): from 10 s (38 atoms, 3×3×3 k-mesh, bands at 1 k-point) to 2.8 min (114 atoms, 9 k-points, bands at 20 k-points, cell with vacuum) on 16 vCPUs (AMD EPYC), summing to 8.9 min.", "HSE06 single point with band energies (38 atoms, 18 k-points, bands at 4 k-points, spin-polarised): 62 s on 16 vCPUs (AMD EPYC).", "HSE06 single point, 4 runs (76 atoms, 4 k-points, spin-polarised, cell with vacuum): 1.8 to 2.2 min each on 16 vCPUs (AMD EPYC), summing to 8.2 min.", "Together these used 19 vCPU-hours.", "These runs were for 4 cuts of its faces together."]}}